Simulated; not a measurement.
{"formula": "WMo3", "space_group": "Cmcm", "property": "electric field gradients and quadrupole couplings", "method": {"name": "r²SCAN", "program": "dft", "known_error": "In our tests on 74 crystals, 83 quadrupole couplings of various elements lay typically 10% from the measured ones, and within 25% four times in five, though small ones can be far off."}, "notes": ["Spin–orbit coupling is left out, which can move the gradients at and beside W. In our tests it moved some heavy elements' by next to nothing, and Bi's in Bi₂Se₃ by over half."], "caution": "Some of these results are doubtful; see the notes after them.", "values": {"sites": null}, "structure": {"cell": {"a": 6.311, "b": 8.927, "c": 4.462}, "sites": [["W", "4c", 0, 0.1243, 0.25], ["Mo", "4c", 0, 0.6257, 0.25], ["Mo", "8g", 0.2496, 0.375, 0.25]], "relaxed_in": "r²SCAN", "starting_structure": "a calculated one from the Alexandria database"}, "ground_state": {"method": "r²SCAN", "program": "dft", "energy_above_hull_meV_per_atom": 3, "magnetic_order": "none"}, "notes_on_the_results": {"notes": ["The gradients are for atoms at rest. Vzz is the tensor's principal value of largest size, in 10²¹ V/m², and η its asymmetry. C_Q is the size of eQVzz/h, for ⁹⁵Mo, which has spin 5/2 and Q = −22 mb (Stone, IAEA, INDC(NDS)-0833, 2021). A site's number counts its element's sites in the structure's order. None is given as a value, since a gradient at Mo didn't settle.", "The gradient at Mo1 didn't settle, since its Vzz of about +0.18 changes by 0.13 on a coarser mesh of k-points.", "At Mo2, Vzz = −0.77 towards a neighbouring W and η = 0.96, so ⁹⁵Mo has C_Q = 0.410 MHz and its highest NQR line at 0.109 MHz. A coarser mesh of k-points changes it by 15%.", "By Löwdin's projections, Mo2's d orbitals hold 5.27 electrons, and dxy + dx²−y² − (dxz + dyz)/2 − dz² is −0.02, with z along the axis of Vzz. These counts move charge from anions to cations, so they compare only between sites with like neighbours, and to about 0.03 electron. A positive imbalance makes Vzz more positive, but uneven p orbitals, which aren't counted, often outweigh it.", "Vzz at other sites: W +0.43. Vzz at W is unsure, since it changes much with the k-points.", "At another element's site that isn't called unsure, a coarser mesh of k-points may change the gradient by up to a quarter, or by 0.04 × 10²¹ V/m² where it is small."]}, "run_times": {"this_property": ["r²SCAN single point with electric field gradients, 2 runs (8 atoms): 9 s (1,400 k-points) and 17 s (3,042 k-points) on 16 vCPUs (AMD EPYC).", "r²SCAN single point (8 atoms, 672 k-points): 25 s on 4 vCPUs (AMD EPYC).", "Together these used 8.6 vCPU-minutes."]}}